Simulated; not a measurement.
{"formula": "Sr2Cu(BO3)2", "space_group": "P2_1/c", "property": "surface energy and band edges", "of": {"face": "(0 0 1)", "termination": "2 O, with SrB at 0.12 Å beneath it as cut"}, "method": {"name": "r²SCAN on a slab, with HSE06 for the band edges that are marked so", "program": "dft", "known_error": "Magnets with a gap are untested, and on ten faces of other crystals ionisation energies were on average 0.8 eV too low in r²SCAN and 0.4 eV off in HSE06, and up to 1.7 and 1.1 too low."}, "notes": ["The slab was started in the crystal's magnetic order, and no other was tried at the face.", "The band edges are the crystal's own, and leave out the face's states in the gap.", "The moments are sizes, for each element's outermost atoms, however deep those lie. Each is within a sphere whose radius is about 0.4 of its atom's shortest bond, so a change in that bond at the face changes the value by that alone.", "The cut breaks 11.9 Sr–O (2.51 to 2.69 Å) and 4.0 Cu–O (1.93 Å) bonds per nm², for the two new faces together.", "The slab's atoms weren't shaken in DFT, so any distortion that orders the orbitals at the face may have been missed. In our tests with a U on six faces whose ions have a choice of orbitals, shaking lowered two surface energies, by 12 and 23%.", "The slab is bare and stoichiometric. A learned potential (PET-OMat) chose its cut and starting positions, from which r²SCAN relaxed it, with its middle held. A reconstruction may have been missed.", "The remaining notes are on the crystal's structure and ground state.", "r²SCAN can choose the wrong magnetic order, or give one to a crystal that really has none."], "caution": "The crystal's structure or ground state is in some doubt; see the notes after the results.", "structure": {"cell": {"a": 5.727, "b": 8.822, "c": 6.011, "beta": 116.65}, "sites": [["Sr", "4e", 0.3287, 0.1047, 0.6614], ["Cu", "2a", 0, 0, 0], ["B", "4e", 0.1971, 0.7481, 0.3396], ["O", "4e", 0.0353, 0.1864, 0.1853], ["O", "4e", 0.2058, 0.5941, 0.8186], ["O", "4e", 0.4116, 0.6632, 0.3846]], "relaxed_in": "r²SCAN", "starting_structure": "a measured one from the Crystallography Open Database", "slab": {"atoms": 66, "thickness_A": 16.1, "surface_cell": {"a": 5.73, "b": 8.82, "gamma": 90.0}}}, "values": {"surface_energy_J_per_m2": 0.79, "ionisation_energy_eV": 4.74, "electron_affinity_eV": 3.18, "ionisation_energy_hse06_eV": 5.8, "electron_affinity_hse06_eV": 2.04, "gap_at_face_eV": 0.74, "empty_surface_states_below_conduction_bottom_eV": 0.82, "tensile_surface_stress_averaged_over_directions_N_per_m": 0.6, "outer_atoms_move_out_from_slab_middle_A": {"O": -0.03}, "moment_within_spheres_of_topmost_atoms_μB": {"Cu": 0.57}, "their_moment_within_spheres_in_the_crystal_μB": {"Cu": 0.66}}, "ground_state": {"method": "r²SCAN", "program": "dft", "energy_above_hull_meV_per_atom": 0, "magnetic_order": "ferromagnetic", "kind_of_order_is_decided_in_this_method": false}, "notes_on_the_results": {"notes": ["Another cut of this face gives 0.88 J/m².", "The remaining notes are on the crystal's structure and ground state.", "The magnetic order is undecided, since the lowest states are too close to rank with confidence.", "The gap depends on the order: in r²SCAN and on the same k-points, another state, with opposed spins and no net moment, has a gap that is 0.13 eV wider.", "Without a U, the gap in r²SCAN of a compound with moments on an open d shell can be several times too narrow."]}, "run_times": {"this_property": ["The learned potential PET-OMat, first guess at the structure, which DFT may not use (22 atoms): 10 s on 4 vCPUs (AMD EPYC).", "The learned potential PET-OMat, screening and relaxations of candidate slabs, 4 runs: from 3.1 min (at most 96 atoms, 1 face) to 8.2 min (at most 96 atoms, 14 faces) on 16 vCPUs, summing to 22 min.", "r²SCAN relaxation in a fixed cell, 8 runs (spin-polarised, cell with vacuum): from 62 s (44 atoms, 6 k-points, 8 steps) to 4.1 min (132 atoms, 6 k-points, 11 steps) on 16 vCPUs (AMD EPYC), summing to 17 min.", "r²SCAN single point, 17 runs (spin-polarised): from 10 s (22 atoms, 60 k-points) to 3.8 min (132 atoms, 12 k-points, cell with vacuum) on 16 vCPUs (AMD EPYC), summing to 19 min.", "r²SCAN single point with band energies, 4 runs (spin-polarised, cell with vacuum): from 2.9 min (66 atoms, 20 k-points, bands at 22 k-points) to 7.2 min (132 atoms, 12 k-points, bands at 17 k-points) on 16 vCPUs (AMD EPYC), summing to 21 min.", "r²SCAN single point with band energies (22 atoms, 32 k-points, bands at 1 k-point, spin-polarised): 22 s on 4 vCPUs (AMD EPYC).", "HSE06 single point, 5 runs (spin-polarised): from 42 s (22 atoms, 32 k-points) to 6.1 min (88 atoms, 4 k-points, cell with vacuum) on 16 vCPUs (AMD EPYC), summing to 19 min.", "Together these used 26 vCPU-hours.", "These runs were for 4 cuts of its faces together."]}}